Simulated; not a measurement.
{"formula": "Fr2MoBr6", "space_group": "Fm-3m", "property": "orbital make-up of the electronic states", "method": {"name": "r²SCAN+U+rVV10 (U = 2.7 eV on Mo), with Löwdin's projections of the states", "program": "our DFT code", "known_error": "In our tests on eleven compounds of Cr to Ni, VASP's U, which acts on other orbitals than our DFT code's, gave the d states 1 to 9 points more of the valence edge, in one made the lowest empty state another band's, and moved the d states' centre up by up to 0.4 eV and the anion's p down by up to 0.6 in the five where those were compared, while another choice of orbitals often changes a share by 10 to 60% of itself."}, "notes": ["Our DFT code projects the states on free atoms' orbitals, made orthogonal by Löwdin's method, and our own script averages over energy, so counts and shares are approximate.", "A shell's centre is the mean energy of the middle 80% of its filled states, over all its element's atoms, and its marks are the means around their 10% and 90% points. Its count includes its share of the bonds, so a formally empty shell has one too.", "Energies are from the valence-band top, and states are counted down to −17 eV. A shell may have gaps between its marks, so its centre is a mean and needn't be a level. Weight in a distant band can pull a mark far out, and the centre too.", "The U lowers the filled states of the shell that it acts on and raises the empty ones, so these figures depend on its size.", "The shares of the highest filled and the lowest empty state are means over any states that are degenerate with them. Those within 0.3 eV can differ, since a flatter band nearby can outweigh that state.", "The rest of the states lies in shells that aren't named, such as most elements' outer s, or in no orbital, as between the atoms. Most metals' empty p shells aren't projected on, so their neighbours' counts and shares take in part of that weight.", "These states are calculated without spin–orbit coupling, which would split Br 4p.", "The remaining notes are on the crystal's structure and ground state.", "Nearly all the compounds of Fr from which the hull is built are copies of like elements' compounds, so a missing competing phase is likelier than usual.", "r²SCAN+U+rVV10 can choose the wrong magnetic order, or give one to a crystal that really has none."], "caution": "The crystal's structure or ground state is in some doubt; see the notes after the results.", "values": {"filled_shells": {"Mo 4d": {"electrons_per_atom": 4.5, "centre_eV": -2.91, "lower_mark_eV": null, "upper_mark_eV": -0.5}, "Br 4p": {"electrons_per_atom": 5.4, "centre_eV": -1.49, "lower_mark_eV": -3.3, "upper_mark_eV": -0.4}}, "shares_within_0.3_eV_of_the_valence_band_top_percent": {"Br 4p": 80, "Mo 4d": 18, "the rest": 2}, "shares_within_0.3_eV_of_the_conduction_band_bottom_percent": {"Mo 4d": 66, "Br 4p": 31, "the rest": 3}, "shares_of_the_highest_filled_state_percent": {"Br 4p": 68, "Mo 4d": 30, "the rest": 2}, "shares_of_the_lowest_empty_state_percent": {"Mo 4d": 70, "Br 4p": 24, "the rest": 6}, "other_spins_edge_below_the_valence_band_top_eV": 0.13, "other_spins_edge_above_the_conduction_band_bottom_eV": 1.37, "top_and_bottom_have_opposite_spins": false}, "structure": {"cell": {"a": 10.79}, "sites": [["Fr", "8c", 0.25, 0.25, 0.25], ["Mo", "4a", 0, 0, 0], ["Br", "24e", 0.2377, 0, 0]], "relaxed_in": "r²SCAN+U+rVV10 (U = 2.7 eV on Mo)", "starting_structure": "a guess, made by putting other elements into another crystal's structure, with its cell estimated from like compounds, by learned potentials and a fit to DFT's volumes"}, "ground_state": {"method": "r²SCAN+U+rVV10", "program": "our DFT code", "energy_above_hull_meV_per_atom": 1, "magnetic_order": "ferromagnetic", "kind_of_order_is_decided_in_this_method": false}, "notes_on_the_results": {"notes": ["Part of Mo 4d lies far down, among the s bands, which pull its lower mark down to −6.2 eV, so that isn't given as a value.", "The remaining notes are on the crystal's structure and ground state.", "The magnetic order is undecided, since the lowest states are too close to rank with confidence. The spins lie 7.6 Å or more apart and hardly couple, so they would be paramagnetic at all but the lowest temperatures.", "The gap depends on the order: in r²SCAN+U+rVV10 and on the same k-points, another state, with opposed spins and no net moment, has a gap that is 0.16 eV wider.", "The electrons with a U may settle in several states, and this is the lowest that a search found in this cell.", "The gap in r²SCAN+U+rVV10 may be too narrow, but a U on Mo or W can also open a gap in a crystal that is really a metal."]}, "run_times": {"this_property": ["Our DFT code, r²SCAN+U+rVV10 single point with density of states (9 atoms, 5×5×5 k-mesh, 9×9×9 k-mesh for the density of states, spin-polarised): 50 s on 16 vCPUs (Intel Xeon)."]}}